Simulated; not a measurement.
{"formula": "CaSn2F6", "space_group": "C2/c", "property": "lattice thermal conductivity", "of": {"temperature_K": 600}, "method": {"name": "the phonons' Boltzmann equation with three-phonon, four-phonon and isotope scattering, and wave-like tunnelling between branches, on forces from r²SCAN", "program": "The DFT code, phono3py 4.13 and FourPhonon 1.3, with our own scripts for the force constants", "known_error": "In our tests near 300 K, some in PBEsol, crystals that were too anharmonic for this method or had imaginary modes came out at 0.3 to 4 times the measured value."}, "notes": ["The crystal is taken as perfectly ordered, and any mixing of its elements on one kind of site, as in a solid solution, would usually lower the conductivity, and greatly if their masses differ widely.", "An element's sites are numbered in the order in which the structure lists them.", "Wavevectors q are in the reciprocal axes of the conventional cell.", "The values leave out spin–orbit coupling.", "The remaining notes are on the crystal's structure and ground state.", "The gap of a halide in r²SCAN is typically 25 to 35% too narrow, by our tests."], "caution": "Some of these results are doubtful; see the notes after them.", "values": {"conductivity_W_per_m_K": null}, "structure": {"cell": {"a": 9.589, "b": 11.355, "c": 5.37, "beta": 103.34}, "sites": [["Ca", "4e", 0, 0.1215, 0.25], ["Sn", "8f", 0.1749, 0.3873, 0.1035], ["F", "8f", 0.1268, 0.3023, 0.4141], ["F", "8f", 0.14, 0.0409, 0.6177], ["F", "8f", 0.1357, 0.1971, -0.0191]], "relaxed_in": "r²SCAN", "starting_structure": "a calculated one from the Alexandria database"}, "ground_state": {"method": "r²SCAN", "program": "dft", "energy_above_hull_meV_per_atom": 47, "magnetic_order": "none"}, "notes_on_the_results": {"notes": ["The conductivity isn't settled, since in displacements as large as thermal motion's at 600 K the cubic forces are 31.4% of the harmonic ones, and we trust force constants of the lattice at rest only up to 30%. The fitted force constants give no imaginary phonon.", "Its phonons' widths are on average 17.1% of their frequencies, counting none as over 100%, where we trust this perturbation theory only up to 8%. The solution itself came to 0.92 W/(m K), as a mean over directions. That and the figures below may be far off, and count as no values. In our tests, crystals that were too anharmonic mostly came out at 0.4 to 0.9 times their measured conductivities, but CuI at 4 times. The force constants were fitted to the forces in 78 randomly displaced supercells, with Born charges found by perturbation theory with r²SCAN.", "By direction, the solution came to 0.97 W/(m K) along a, 0.85 along b and 0.99 along c, and its principal values are 0.85, 0.88 and 1.04. The lowest lies along b.", "The heat capacity is 2.54 MJ/(m³ K). In displacements as large as classical thermal motion's, the cubic forces are 31% of the harmonic ones. The strongest bonds set that figure, which says little of a loosely held atom. Over all the modes, most of which carry little heat, the phonons' widths are on average 17.1% of their frequencies. Four-phonon collisions make 21% of the scattering of those that carry the heat.", "Half of the heat is carried by phonons below 36 cm⁻¹, and nine tenths below 176, in a spectrum that reaches 480. Half is carried by free paths of over 4.0 nm, in modes that hold 0.86% of the heat capacity. Half is carried by phonons that are faster than 1.7 km/s, and half by those that live longer than 2.0 ps. These medians follow whichever modes still carry the heat, so more scattering can raise them.", "By frequency, in steps of 50 cm⁻¹ from zero, the shares of the heat are 67, 18, 4, 3, 2 and 2%, with 4% above 300. By branch, counted from the lowest at each wavevector, the first 6 carry 19, 25, 27, 4, 2 and 1%, and the other 48 together 22%.", "These are the 8 modes with the largest shares of the heat on this mesh of 450 wavevectors, each with its number of equivalent wavevectors, its frequency, speed and lifetime, and their joint share: branch 3 at q = (0, 0, 1/9), ×2, 19 cm⁻¹, 2.8 km/s, 12 ps, 3.1%; branch 3 at q = (0, 1/5, 0), ×2, 22 cm⁻¹, 3.7 km/s, 7.8 ps, 2.8%; branch 3 at q = (0, 1/5, 1/9), ×4, 29 cm⁻¹, 3.4 km/s, 4.4 ps, 2.7%; branch 3 at q = (1/5, 0, 0), ×2, 23 cm⁻¹, 3.4 km/s, 5.7 ps, 2.2%; branch 3 at q = (1/5, 1/5, 0), ×4, 33 cm⁻¹, 3.5 km/s, 2.7 ps, 1.9%; branch 2 at q = (1/5, 1/5, 0), ×4, 18 cm⁻¹, 2.0 km/s, 8.5 ps, 1.8%; branch 2 at q = (0, 0, 1/9), ×2, 12 cm⁻¹, 2.0 km/s, 13 ps, 1.7%; branch 3 at q = (1/5, 0, −1/9), ×2, 32 cm⁻¹, 3.4 km/s, 4.1 ps, 1.6%. The modes nearest Γ also stand for the longer waves that the mesh misses, so their shares, and those of the lowest frequencies, depend on the mesh. The four-phonon rates are sampled at random, so the lifetime and share of a mode that is scattered mostly that way can be far off.", "It would be 11% higher without four-phonon scattering, the same with one isotope of each element, and the same by relaxation times. Tunnelling between modes gives 60% of it, or 0.55 W/(m K), which is left out of the shares of the heat above. Our own correction for the longest sound waves, which phono3py's mesh samples poorly, gives 5% of the conductivity. In grains of 100 nm, whose walls scatter every phonon, it is 0.89 W/(m K), or 97% as much. That includes 0.55 W/(m K) of tunnelling, which was calculated again with the walls' scattering added to the modes' widths. Of the heat in those grains, tunnelling aside, half is carried below 40 cm⁻¹ and nine tenths below 188, and the lowest three branches carry 69%. With tunnelling, the conductivity within such a grain is 0.94 W/(m K) along a, 0.82 along b and 0.96 along c. Tunnelling isn't calculated again for the mean values without four-phonon scattering and with one isotope of each element, but is held at 0.55 W/(m K).", "By the fitted force constants, the lowest optical mode at Γ is 62 cm⁻¹, with 54% of its kinetic energy on F (41% on F1 and 10% on F3) and 43% on Sn; and the lowest mode of the waves that double the cell, at q = (1/2, 1/2, 0), is 26 cm⁻¹, with 58% of its kinetic energy on Sn, 29% on F (13% on F2 and 10% on F3) and 13% on Ca. Under 40 cm⁻¹ the fit can be off by tens of cm⁻¹, and can hide a weak instability. A mode can be low because its atoms are heavy, so these shares needn't show which atom is held most loosely.", "At 600 K its phonons are strongly damped. Heat then also shifts their frequencies, which is left out, and can change the value by a third or more.", "A separate calculation of its harmonic spectrum, by frozen waves, found no imaginary mode at its own wavevectors.", "The remaining notes are on the crystal's structure and ground state.", "The crystal's relaxation moved far from the starting structure.", "The crystal lies 47 meV per atom above another structure of this formula, a measured one (COD 1526708) in space group P-1."]}, "run_times": {"this_property": ["Drawing of randomly displaced supercells: 2 s on 4 vCPUs (AMD EPYC).", "r²SCAN single point, 72 runs: from 5 s (90 atoms, 2 k-points) to 42 s (90 atoms, 4 k-points) on 16 vCPUs, summing to 14 min.", "r²SCAN single point, 10 runs (54 atoms, 4 k-points): 18 to 35 s each on 4 vCPUs (Intel Xeon), summing to 4.7 min.", "r²SCAN DFPT permittivity and Born charges with their ground state (18 atoms, 36 k-points, further k-points of its own for the field's response): 11 s on 16 vCPUs (AMD EPYC).", "phono3py and FourPhonon, phonon Boltzmann transport with three-phonon scattering and randomly sampled four-phonon processes, after a fit of force constants to given forces (18 atoms, 450 three-phonon q-points): 7.3 min on 16 vCPUs (AMD EPYC).", "Together these used 6.1 vCPU-hours."]}}